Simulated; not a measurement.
{"material": "amorphous SiO₂/largely crystalline HfO₂ with an oxide layer of Ba", "family": "dipole layers between amorphous silica and largely crystalline hafnia", "design": {"dopant": "Ba", "codopant": null, "share": 50}, "added_cations_1e14_per_cm2": {"Ba": 7.26}, "method": "Learned potentials made this structure. NEP89 quenched the two films, and PET-MAD relaxed them, and then, with every mass set to 25 u, melted the middle of the stack at 5000 K, held it at 3200 K for 4.5 ps, cooled it to 1400 K in 9 ps and then to 100 K, and relaxed it. r²SCAN at 500 eV (PAW, Γ point, dipole correction) then relaxed it for up to 12 steps, towards 0.12 eV/Å. Atoms tagged 0 stayed where the potentials put them, and those tagged 2 moved as one body. The undoped stacks' and crystalline oxides' values were calculated beforehand in the DFT code, with the same PAW files. A threshold shift is the vacuum step of a blank, which is the same stack with a layer of HfO₂, less this stack's.", "check_against_measurements": "This method missed its check: for six elements, differences between mean shifts were 0.32 V off, where 0.25 was allowed and predicting no change gives 0.44. That supports a large change's direction, and not its size. The other quantities are unchecked. No measured shift was compared for Ba.", "limits": "There is no silicon channel, gate metal or fixed charge, and the layer was put at the interface by hand. The potentials have no explicit long-range electrostatics. PET-MAD's energies favour large dipoles more than r²SCAN's do, so it probably exaggerates differences between layers. The slab's free faces can set its gap. The melt's height is fixed by an assumed volume for each oxide, which the added thickness mostly repeats.", "note": "This is one small glass. Its step scatters from glass to glass by 0.6 to 1.2 V, depending on the layer, so only the mean of many is a prediction. A state's shares are as the DFT code divides it among the atoms, and another division would give other shares.", "zero_of_the_shifts": "The blank only adds HfO₂ to HfO₂, which should shift nothing, yet its vacuum step lies 0.26 ± 0.05 V from that of the stack with no layer, for an unknown cause. So the zero of these shifts is unsure by about that much, and those from the blank were mostly more negative than the measured ones.", "threshold_shift_of_all_cells_V": {"mean": -1.329, "standard_error": 0.079, "cells": 126, "mean_from_the_stack_with_no_layer": -1.066}, "r2SCAN": {"vacuum_step_hafnia_less_silica_eV": -0.086, "slab_gap_eV": 3.47, "highest_filled_state_shares": {"O": 0.86, "Si": 0.0, "Hf": 0.0, "Ba": 0.14}, "lowest_empty_state_shares": {"O": 0.7, "Si": 0.18, "Hf": 0.01, "Ba": 0.11}, "threshold_shift_V": -0.865, "largest_force_left_eV_per_angstrom": 0.094, "dopants": {"Ba": {"effective_coordination_number": 4.82, "oxygen_bond_angstrom": 2.635, "share_of_its_oxygens_on_Si": 0.27, "share_of_its_oxygens_on_Hf": 0.69}}, "Si_O_Si_bridges": 46, "oxygens_on_one_Si": 4, "O_O_bonds": 0}, "structure_from_the_learned_potentials": {"cell_angstrom": [10.5, 10.5, 30.0], "elements": "O O O O Si O O Si O O O Si O O Si O O Si O O O O O O O O O O Si O Si O Si O O Si O Si O O O O Si O Si O O Si O O Si Si Si O O Si O O O O O Si Si O Si Si O Si Si Si O O O O O O O O O O Hf Hf Hf Hf Hf O Hf O O Hf Hf O O O O O O O O Hf O O O Hf Hf O Hf O O Hf Hf O Hf O O Hf O O O O O O Hf O O Hf Hf Hf O O Hf Hf Hf O Hf O O O O O O O O O O Ba Ba O O Ba O O O Ba Ba Ba O O Ba Ba", "tags": "0100001010110000100011001011011001110111011010101010100011111110001101102121212122212111221212222211221212211112222121111221121121112222111112211111111111111111", "positions_angstrom": [[1.927, 1.31, 7.773], [6.924, 6.541, 12.508], [3.949, 4.829, 6.002], [0.362, 1.265, 5.652], [1.901, 1.433, 6.14], [4.692, 8.739, 5.517], [5.222, 3.344, 12.905], [2.369, 4.428, 6.131], [9.413, 0.616, 11.698], [0.579, 6.617, 7.575], [0.484, 6.606, 11.861], [5.496, 6.707, 13.384], [9.398, 4.539, 7.352], [5.057, 4.369, 8.202], [8.849, 8.543, 6.197], [2.846, 0.21, 5.625], [0.86, 9.232, 12.105], [0.757, 1.27, 8.889], [10.086, 7.746, 5.476], [2.122, 8.178, 5.996], [8.388, 8.986, 12.762], [8.83, 5.086, 11.699], [7.41, 8.107, 5.564], [7.438, 3.297, 8.578], [5.386, 2.741, 10.237], [5.612, 6.641, 6.811], [4.88, 7.868, 9.63], [2.492, 7.764, 10.647], [5.364, 5.053, 6.771], [0.659, 3.994, 12.006], [4.548, 2.746, 11.637], [6.166, 9.104, 7.636], [8.04, 3.655, 7.101], [1.348, 1.438, 12.144], [0.088, 5.168, 9.684], [8.888, 8.21, 9.374], [9.86, 1.13, 8.084], [0.467, 0.23, 11.518], [4.24, 1.15, 11.884], [0.888, 2.593, 9.824], [2.357, 2.89, 5.578], [8.204, 9.512, 10.046], [7.536, 5.945, 11.146], [6.804, 4.389, 6.29], [1.531, 2.829, 11.297], [1.598, 4.3, 7.587], [4.45, 9.186, 11.774], [5.981, 8.136, 6.328], [6.716, 0.261, 11.821], [1.528, 5.65, 5.377], [5.209, 0.039, 11.272], [9.491, 1.085, 6.497], [6.104, 3.852, 9.334], [8.904, 10.156, 6.046], [3.611, 9.394, 7.823], [0.962, 7.053, 6.058], [3.044, 3.34, 11.327], [10.446, 8.13, 9.837], [8.121, 6.95, 10.029], [0.912, 0.071, 9.958], [6.485, 5.037, 10.36], [8.168, 10.02, 11.608], [4.068, 7.782, 11.031], [8.875, 8.168, 7.771], [4.966, 9.235, 8.714], [0.256, 5.11, 8.091], [4.383, 6.643, 12.112], [10.383, 5.195, 11.275], [3.306, 9.262, 6.224], [0.956, 7.943, 11.052], [5.208, 10.499, 9.659], [8.444, 2.309, 6.277], [2.523, 6.598, 24.561], [2.459, 10.464, 20.972], [2.518, 1.349, 24.564], [4.357, 0.496, 18.706], [6.02, 9.038, 24.62], [9.764, 4.958, 21.011], [4.268, 1.388, 22.61], [4.122, 8.135, 18.796], [9.521, 5.227, 23.09], [4.271, 2.642, 24.194], [0.772, 7.89, 24.192], [0.674, 6.245, 20.217], [7.769, 7.891, 24.191], [9.76, 7.772, 20.571], [0.764, 9.343, 20.511], [8.934, 8.488, 16.344], [7.77, 1.391, 22.609], [0.771, 2.64, 24.192], [0.442, 3.187, 20.682], [2.521, 9.039, 24.623], [0.132, 9.636, 18.672], [0.772, 4.112, 22.804], [0.767, 1.39, 22.608], [2.521, 3.79, 24.621], [9.519, 6.595, 24.562], [7.768, 6.641, 22.607], [5.787, 1.578, 15.67], [4.089, 6.897, 20.407], [6.019, 6.598, 24.562], [9.521, 3.786, 24.615], [2.704, 5.083, 16.962], [2.523, 10.477, 23.095], [9.149, 8.264, 18.223], [6.02, 1.349, 24.564], [6.02, 5.227, 23.091], [5.384, 5.525, 14.44], [1.563, 7.651, 15.5], [7.486, 7.418, 20.707], [4.038, 1.402, 20.489], [7.77, 9.364, 22.804], [6.021, 10.478, 23.094], [9.521, 9.035, 24.615], [6.021, 3.789, 24.618], [7.921, 0.782, 20.295], [4.268, 6.639, 22.605], [7.764, 9.349, 19.517], [5.706, 8.252, 20.72], [2.254, 2.436, 20.081], [6.16, 5.762, 21.012], [4.27, 4.112, 22.804], [4.27, 7.889, 24.192], [9.625, 10.446, 21.082], [4.808, 2.991, 19.629], [7.771, 2.642, 24.192], [5.606, 9.436, 18.954], [5.484, 2.163, 17.508], [4.271, 9.362, 22.805], [2.043, 7.759, 20.389], [1.087, 6.128, 16.604], [3.054, 4.027, 18.777], [9.522, 10.477, 23.092], [0.774, 9.363, 22.805], [2.521, 5.227, 23.091], [7.77, 4.114, 22.803], [5.963, 0.426, 20.926], [0.163, 6.826, 18.276], [7.08, 1.402, 18.602], [7.796, 6.778, 18.865], [0.944, 4.383, 19.105], [9.521, 1.345, 24.564], [0.77, 6.638, 22.607], [2.462, 5.297, 20.969], [5.397, 8.097, 14.174], [7.05, 3.638, 14.65], [3.14, 3.152, 14.842], [2.326, 0.883, 15.154], [6.138, 8.987, 17.182], [5.162, 6.569, 16.83], [3.476, 2.65, 17.361], [4.318, 5.528, 19.042], [6.259, 3.931, 17.096], [7.408, 4.216, 19.37], [2.04, 0.41, 17.446], [9.648, 7.327, 14.216], [10.335, 5.236, 15.478], [9.306, 2.349, 20.101], [7.032, 9.884, 15.106], [2.952, 9.34, 14.144]]}, "structure_after_r2SCAN": {"cell_angstrom": [10.5, 10.5, 30.0], "elements": "O O O O Si O O Si O O O Si O O Si O O Si O O O O O O O O O O Si O Si O Si O O Si O Si O O O O Si O Si O O Si O O Si Si Si O O Si O O O O O Si Si O Si Si O Si Si Si O O O O O O O O O O Hf Hf Hf Hf Hf O Hf O O Hf Hf O O O O O O O O Hf O O O Hf Hf O Hf O O Hf Hf O Hf O O Hf O O O O O O Hf O O Hf Hf Hf O O Hf Hf Hf O Hf O O O O O O O O O O Ba Ba O O Ba O O O Ba Ba Ba O O Ba Ba", "tags": "0100001010110000100011001011011001110111011010101010100011111110001101102121212122212111221212222211221212211112222121111221121121112222111112211111111111111111", "positions_angstrom": [[1.927, 1.31, 7.773], [6.874, 6.54, 12.511], [3.949, 4.829, 6.002], [0.362, 1.265, 5.652], [1.901, 1.433, 6.14], [4.692, 8.739, 5.517], [5.334, 3.363, 12.898], [2.369, 4.428, 6.131], [9.379, 0.614, 11.648], [0.579, 6.617, 7.575], [0.427, 6.596, 11.892], [5.453, 6.756, 13.39], [9.398, 4.539, 7.352], [5.057, 4.369, 8.202], [8.849, 8.543, 6.197], [2.846, 0.21, 5.625], [0.816, 9.228, 12.102], [0.757, 1.27, 8.889], [10.086, 7.746, 5.476], [2.122, 8.178, 5.996], [8.359, 8.975, 12.717], [8.787, 5.085, 11.671], [7.41, 8.107, 5.564], [7.438, 3.297, 8.578], [5.344, 2.747, 10.226], [5.612, 6.641, 6.811], [4.841, 7.873, 9.628], [2.431, 7.738, 10.634], [5.364, 5.053, 6.771], [0.605, 3.972, 12.002], [4.576, 2.776, 11.674], [6.166, 9.104, 7.636], [8.04, 3.655, 7.101], [1.314, 1.419, 12.15], [0.081, 5.166, 9.683], [8.843, 8.213, 9.38], [9.86, 1.13, 8.084], [0.435, 0.221, 11.502], [4.236, 1.185, 11.902], [0.937, 2.584, 9.83], [2.357, 2.89, 5.578], [8.153, 9.527, 10.01], [7.492, 5.95, 11.15], [6.804, 4.389, 6.29], [1.532, 2.823, 11.333], [1.598, 4.3, 7.587], [4.346, 9.221, 11.744], [5.981, 8.136, 6.328], [6.673, 0.247, 11.811], [1.528, 5.65, 5.377], [5.16, 0.052, 11.275], [9.491, 1.085, 6.497], [6.095, 3.843, 9.34], [8.904, 10.156, 6.046], [3.611, 9.394, 7.823], [0.962, 7.053, 6.058], [3.039, 3.357, 11.431], [10.392, 8.116, 9.859], [8.051, 6.96, 10.017], [0.899, 0.06, 9.944], [6.452, 5.037, 10.355], [8.127, 10.022, 11.582], [4.006, 7.799, 11.024], [8.875, 8.168, 7.771], [4.966, 9.235, 8.714], [0.256, 5.11, 8.091], [4.336, 6.681, 12.122], [10.347, 5.188, 11.278], [3.306, 9.262, 6.224], [0.904, 7.926, 11.075], [5.184, 10.505, 9.656], [8.444, 2.309, 6.277], [2.503, 6.956, 24.645], [2.453, 10.801, 21.041], [2.499, 1.707, 24.648], [4.439, 0.793, 18.811], [6.001, 9.396, 24.704], [9.764, 5.3, 21.087], [4.248, 1.746, 22.694], [4.074, 8.447, 18.854], [9.502, 5.585, 23.174], [4.251, 3.0, 24.278], [0.752, 8.248, 24.276], [0.669, 6.582, 20.282], [7.75, 8.249, 24.276], [9.756, 8.102, 20.628], [0.747, 9.679, 20.609], [8.905, 8.805, 16.388], [7.75, 1.749, 22.693], [0.751, 2.998, 24.277], [0.461, 3.533, 20.795], [2.502, 9.397, 24.708], [0.148, 9.955, 18.75], [0.753, 4.47, 22.888], [0.747, 1.748, 22.692], [2.502, 4.148, 24.706], [9.5, 6.953, 24.646], [7.748, 6.998, 22.691], [5.874, 1.883, 15.779], [4.055, 7.199, 20.47], [5.999, 6.955, 24.646], [9.501, 4.144, 24.699], [2.586, 5.158, 16.93], [2.504, 10.835, 23.179], [9.166, 8.582, 18.272], [6.001, 1.706, 24.648], [6.001, 5.585, 23.175], [5.307, 5.599, 14.47], [1.349, 7.503, 15.469], [7.48, 7.746, 20.774], [4.044, 1.712, 20.582], [7.751, 9.722, 22.888], [6.001, 10.835, 23.178], [9.502, 9.393, 24.699], [6.002, 4.147, 24.703], [7.918, 1.108, 20.393], [4.249, 6.996, 22.689], [7.753, 9.675, 19.559], [5.684, 8.56, 20.765], [2.247, 2.755, 20.154], [6.139, 6.09, 21.068], [4.251, 4.47, 22.888], [4.251, 8.247, 24.276], [9.606, 10.764, 21.164], [4.792, 3.295, 19.683], [7.752, 3.0, 24.276], [5.611, 9.692, 18.992], [5.526, 2.457, 17.622], [4.251, 9.72, 22.889], [2.032, 8.088, 20.467], [0.87, 6.097, 16.724], [3.017, 4.251, 18.788], [9.503, 10.835, 23.176], [0.755, 9.721, 22.889], [2.502, 5.584, 23.176], [7.751, 4.471, 22.887], [5.964, 0.754, 21.019], [0.16, 7.143, 18.322], [7.144, 1.783, 18.703], [7.803, 7.106, 18.936], [0.929, 4.718, 19.147], [9.502, 1.703, 24.649], [0.75, 6.996, 22.691], [2.414, 5.616, 21.072], [5.373, 8.171, 14.138], [7.176, 3.896, 14.814], [3.365, 3.144, 14.893], [2.602, 0.777, 15.195], [6.037, 9.245, 17.18], [5.016, 6.781, 16.863], [3.493, 2.811, 17.431], [4.175, 5.833, 19.074], [6.211, 4.255, 17.192], [7.445, 4.544, 19.47], [2.229, 0.423, 17.522], [9.496, 7.381, 14.331], [9.915, 5.289, 15.738], [9.326, 2.682, 20.251], [6.93, 10.091, 15.104], [2.844, 9.215, 14.153]]}, "run_times": ["melt and quench of 2 cells with the learned potential PET-MAD, 64 runs (160 atoms): 2,282 to 7,462 s each on 4 vCPUs (AMD EPYC, Intel Xeon).", "r²SCAN relaxation, 126 runs (160 atoms): 100 to 864 s each on 16 vCPUs (AMD EPYC, Intel Xeon).", "HSE06 single point, 4 runs (160 atoms): 441 to 710 s each on 16 vCPUs (AMD EPYC, Intel Xeon)."]}